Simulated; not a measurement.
{"formula": "CaV2(PO4)3", "space_group": "C2", "property": "refractive index and optical absorption", "method": {"name": "r²SCAN+U by independent particles, moved to HSE06's gap, without excitons, local fields, phonons or spin–orbit coupling", "program": "dft", "known_error": "We have no test on magnets, and in our tests on 54 other crystals with direct gaps over 1.2 eV, it missed the refractive index measured below the gap by 3% on average."}, "notes": ["HSE06 can hold up moments and open a false gap in a compound that is really a metal, as many with one d electron or a mixed valence are.", "The onsets share the error of HSE06's gap. In our tests on seven magnetic oxides of Ti or V, HSE06's gap was 0.9 to 2.2 eV wider than the measured one.", "The remaining notes are on the crystal's structure and ground state.", "In our tests on oxides, the gap in r²SCAN with a U missed measured ones by 0.5 eV on average, and was about as often too wide as too narrow.", "r²SCAN+U can choose the wrong magnetic order, or give one to a crystal that really has none.", "With a U, an order of the d orbitals can distort a crystal far more than it really does."], "caution": "Some of these results are doubtful; see the notes after them.", "values": {"refractive_index_at_long_wavelengths": 1.9, "electronic_permittivity": 3.61, "refractive_index_at_589_nm": 1.5, "refractive_index_at_589_nm_by_polarisation": {"at 16° from a": 1.21, "along b": 1.41, "at 51° from c": 1.82}, "birefringence_at_long_wavelengths": 0.05, "birefringence_at_589_nm": 0.611, "abbe_number": null, "onset_of_direct_absorption_at_1_per_μm_eV": 1.76, "onset_above_band_gap_eV": 0.02, "onset_of_direct_absorption_at_10_per_μm_eV": 1.76, "direct_absorption_at_589_nm_per_μm": 0.17, "efficiency_of_an_ideal_solar_cell_0.5_μm_thick_by_direct_absorption_percent": 19.8}, "structure": {"cell": {"a": 14.792, "b": 8.54, "c": 8.753, "beta": 124.6}, "sites": [["Ca", "4c", 0.249, 0, 0.2469], ["V", "4c", 0.1037, 0.0015, 0.8116], ["V", "4c", 0.1049, 0.5007, 0.3164], ["P", "2a", 0, 0.2118, 0], ["P", "2b", 0, 0.2881, 0.5], ["P", "4c", 0.1443, 0.6463, 0.9991], ["P", "4c", 0.1436, 0.8577, 0.5003], ["O", "4c", 0.0363, 0.9115, 0.3215], ["O", "4c", 0.0445, 0.5808, 0.8207], ["O", "4c", 0.0605, 0.1876, 0.6772], ["O", "4c", 0.0698, 0.3068, 0.1765], ["O", "4c", 0.0808, 0.1029, 0.9908], ["O", "4c", 0.0879, 0.3878, 0.5076], ["O", "4c", 0.1479, 0.619, 0.1728], ["O", "4c", 0.1502, 0.9043, 0.6757], ["O", "4c", 0.1531, 0.6793, 0.505], ["O", "4c", 0.1542, 0.8264, 0.9872], ["O", "4c", 0.2361, 0.9351, 0.4978], ["O", "4c", 0.2448, 0.5751, 0.011]], "relaxed_in": "r²SCAN+U (U = 1 eV on V)", "starting_structure": "a guess, made by putting other elements into another crystal's structure, and relaxing or resizing it with learned potentials"}, "ground_state": {"method": "r²SCAN+U", "program": "dft", "energy_above_hull_meV_per_atom": 1, "magnetic_order": "antiferromagnetic"}, "notes_on_the_results": {"notes": ["Every transition is moved up by 1.27 eV, which makes the least direct gap 1.76 eV, as in HSE06. The band gap in HSE06 is 1.74 eV, and without phonons nothing is absorbed between the two.", "The transition across r²SCAN+U's least direct gap is weak: its Kane energy 2|p|²/m is 0.01 eV, as a mean over polarisations. No transition at that point up to 3.0 eV higher has a mean Kane energy of 1 eV. But absorption is strong just above that gap, so the transition across the least direct gap doesn't describe the edge.", "Up to 9 eV, the mean ε₂, smoothed, has 7 peaks, of which the lowest in energy and the most prominent are 2.8 at 1.9 eV, 2.0 at 4.1 eV, 2.4 at 5.1 eV and 2.2 at 8.0 eV.", "Light of 589 nm lies above the direct gap, so the index there is the real part of a complex one, which we haven't tested and which can change fast with the wavelength. The mean index rises by 0.1699 from 656 to 486 nm, for an Abbe number of 3.1, which doesn't count, since the crystal absorbs at or near those wavelengths.", "Sunlight (AM1.5G) offers 21.4 mA/cm² above the band gap of 1.74 eV, of which a film 500 nm thick on a mirror, with no reflection at its front, absorbs 15.1. With only the radiative loss of a perfect absorber with that gap, a film's efficiency would be 19.8%. That is as uncertain as the absorption near the edge.", "The shift exceeds the gap that it corrects, so the strength of the absorption near the edge is uncertain. Where that absorption is strong, the index is uncertain too, even at long wavelengths. In a magnet one shift for all transitions is crude, and those within an ion's own shell, which colour many such crystals, are missing.", "The remaining notes are on the crystal's structure and ground state.", "The crystal's structure is within 0.1 Å of space group R32.", "The crystal's relaxation began in space group R-3c with 36 atoms in the primitive cell, and didn't keep that symmetry."]}, "run_times": {"this_property": ["HSE06 single point with band energies (72 atoms, 4 k-points, bands at 4 k-points, spin-polarised): 3.0 min on 32 vCPUs (AMD EPYC).", "r²SCAN+U single point with independent-particle optics (72 atoms, 60 k-points, 261 empty bands, spin-polarised): 2.3 h on 32 vCPUs (AMD EPYC).", "r²SCAN+U single point with independent-particle optics (72 atoms, 60 k-points, 1 k-point for the optics, 141 empty bands, spin-polarised): 10 min on 16 vCPUs (AMD EPYC).", "Together these used 77 vCPU-hours."]}}